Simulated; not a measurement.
{"formula": "BaSc2O4", "space_group": "C2/c", "property": "Bader charges", "method": {"name": "r²SCAN, with Bader's analysis of the density", "program": "our DFT code", "known_error": "In our tests on over 100 crystals, our DFT code's and VASP's mean charges of an element differed by 0.01 e in the median, and by about 0.3 e at most, in perchlorates, where our DFT code's match a calculation with all the electrons."}, "notes": ["A Bader charge is not an oxidation state: in a salt it's usually smaller, and in an alloy it also counts how the atoms share the space.", "Our own script averages the atoms' charges, and gives any maximum of the density on a bond between two like atoms of a non-metal or metalloid to those atoms.", "The remaining notes are on the crystal's structure and ground state.", "The gap in r²SCAN is typically 20 to 30% too narrow, by our tests."], "caution": "The crystal's structure or ground state is in some doubt; see the notes after the results.", "structure": {"cell": {"a": 9.842, "b": 5.806, "c": 20.552, "beta": 90.11}, "sites": [["Ba", "4e", 0, 0.386, 0.25], ["Ba", "8f", 0.1654, 0.1141, 0.6378], ["Sc", "8f", 0.0023, 0.3796, 0.43], ["Sc", "8f", 0.1637, 0.1238, 0.9468], ["Sc", "8f", 0.1684, 0.1151, 0.8048], ["O", "4a", 0, 0, 0], ["O", "4e", 0, 0.9191, 0.25], ["O", "8f", 0.0678, 0.3433, 0.8764], ["O", "8f", 0.1071, 0.1382, 0.3804], ["O", "8f", 0.1526, 0.4477, 0.9968], ["O", "8f", 0.1699, 0.3467, 0.1243], ["O", "8f", 0.2366, 0.374, 0.7488]], "relaxed_in": "r²SCAN", "starting_structure": "a measured one from the Crystallography Open Database"}, "values": {"mean_charges_e": {"Ba": 1.55, "Sc": 2.05, "O": -1.41}, "mean_basin_volumes_Å3": {"Ba": 22.9, "Sc": 8.6, "O": 14.4}}, "ground_state": {"method": "r²SCAN", "program": "our DFT code", "energy_above_hull_meV_per_atom": 0, "magnetic_order": "none"}, "notes_on_the_results": {"notes": ["The remaining notes are on the crystal's structure and ground state.", "Learned potentials relaxed some other structures of this formula and put them higher, and DFT didn't calculate them, so one may still be lower."]}, "run_times": {"this_property": ["Our DFT code, r²SCAN single point with Bader charges (42 atoms, 64 k-points): 21 s on 16 vCPUs (AMD EPYC)."]}}